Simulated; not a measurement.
{"formula": "ZrPtAu", "space_group": "Cmcm", "property": "plasma frequency and Fermi velocity", "method": {"name": "r²SCAN", "program": "The DFT code and BoltzTraP2 26.3.1", "known_error": "In our tests on 28 metals, its plasma frequencies missed the measured ones by 13% in the median and were mostly too high, most of all in the magnets Fe and FeSn, at 1.7 and 2.6 times the measured."}, "notes": ["BoltzTraP2 interpolated the bands from 320 irreducible k-points. The sums over the Fermi surface are at 300 K, without spin–orbit coupling. The plasma frequency is Drude's, unscreened. All electrons are taken to have one mean free path λ, which isn't calculated. Correlations that make electrons heavier are left out."], "structure": {"cell": {"a": 4.985, "b": 8.701, "c": 4.992}, "sites": [["Zr", "4c", 0, 0.2425, 0.25], ["Pt", "4c", 0, 0.9028, 0.25], ["Au", "4c", 0, 0.5762, 0.25]], "relaxed_in": "r²SCAN", "starting_structure": "a calculated one from the Alexandria database"}, "values": {"plasma_frequency_eV": 4.55, "rms_fermi_velocity_1e5_m_per_s": 6.63, "resistivity_times_mean_free_path_1e-16_ohm_m2": 16.4, "lowest_plasma_frequency_eV": 4.33, "highest_plasma_frequency_eV": 4.75, "resistivity_times_mean_free_path_along_best_axis_1e-16_ohm_m2": 15.3, "resistivity_times_mean_free_path_along_worst_axis_1e-16_ohm_m2": 17.4}, "ground_state": {"method": "r²SCAN", "program": "dft", "energy_above_hull_meV_per_atom": 0, "magnetic_order": "none"}, "notes_on_the_results": {"notes": ["The plasma frequency is 4.75 eV along c, 4.57 along a and 4.33 along b, with a root mean square of 4.55. On their own k-mesh, these sums have 0.33 states per eV and atom at the Fermi level.", "The resistivity times λ is 15.3 × 10⁻¹⁶ Ω m² along c, 16.8 along b and 17.4 along a, with a harmonic mean of 16.4."]}, "run_times": {"this_property": ["r²SCAN single point with band energies (6 atoms, 448 k-points, bands at 120 k-points): 17 s on 4 vCPUs (AMD EPYC).", "r²SCAN single point with band energies, 2 runs (6 atoms, 448 k-points, bands at 320 k-points): 8 to 10 s each on 16 vCPUs (AMD EPYC).", "BoltzTraP2, band interpolation and Boltzmann transport, 2 runs (6 atoms, 2 bands): 8 s (120 irreducible k-points) and 10 s (320 irreducible k-points) on 4 vCPUs.", "Together these used 7.1 vCPU-minutes."]}}